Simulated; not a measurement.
{"formula": "CsV(SO4)2", "space_group": "P-3", "property": "phonon spectrum", "method": {"name": "harmonic phonons by finite displacements in r²SCAN+U", "program": "The DFT code for the forces and phonopy 4.13 for the interpolation, with our own scripts for the force constants and sums", "known_error": "In our tests of r²SCAN on magnetic insulators, mostly with a U, the highest optical frequency at Γ, without any longitudinal shift, was typically 1% from the measured one and at worst 35% (17 crystals), and the entropy, which lacks the spins' part, up to 22% too low (4)."}, "notes": ["The force constants are from frozen waves at 4 distinct wavevectors, on a superlattice that is at least 9 Å across.", "The LO–TO splitting is from Born charges and ε∞ found by perturbation theory with PBEsol+U, on the crystal as relaxed in PBEsol+U, with a U of 2.4 eV on V, so the longitudinal modes and the highest frequency are less sure than the rest.", "On a superlattice under 10 Å across the displacements may be off by 5% or more, since it has few of the long waves on which they rest.", "The sums over the modes are given whether or not the crystal survives to each temperature, and leave out anharmonicity, thermal expansion and the spins' part.", "An instability between the calculated wavevectors could be missed, as could a weak one to a uniform strain.", "The Debye temperature is that of a Debye spectrum with the same mean frequency, and can lie far from the usual one, which rests on the sound waves.", "The dispersion's lines are in the reciprocal axes of the conventional cell, and run from Γ up to the wave that doubles the primitive cell. A point with * is interpolated, which is least sure for the lowest branches, and can make a real mode imaginary. At ζ = 0 the longitudinal modes have their shift for that direction. On a superlattice under 10 Å across, a low mode with * can be off by half or more, as one was in our test of HfVGe.", "The remaining notes are on the crystal's structure and ground state.", "In our tests on oxides, the gap in r²SCAN with a U missed measured ones by 0.5 eV on average, and was about as often too wide as too narrow.", "r²SCAN+U can choose the wrong magnetic order, or give one to a crystal that really has none."], "caution": "The crystal's structure or ground state is in some doubt; see the notes after the results.", "structure": {"cell": {"a": 4.898, "c": 8.845}, "sites": [["Cs", "1a", 0, 0, 0], ["V", "1b", 0, 0, 0.5], ["S", "2d", "1/3", "2/3", 0.3102], ["O", "2d", "1/3", "2/3", 0.1459], ["O", "6g", 0.0713, 0.3614, 0.3666]], "relaxed_in": "r²SCAN+U (U = 1 eV on V)", "starting_structure": "a calculated one from the Materials Project"}, "values": {"has_imaginary_modes": false, "highest_frequency_cm-1": 1271, "optical_frequencies_at_gamma_cm-1": [66, 66, 67, 116, 116, 157, 157, 177, 177, 190, 232, 303, 303, 313, 412, 454, 454, 460, 460, 575, 585, 640, 640, 652, 652, 987, 987, 1017, 1025, 1025, 1030, 1191, 1270], "frequencies_at_zone_boundary_cm-1": {"M": [34, 50, 67, 96, 118, 124, 137, 149, 154, 158, 200, 206, 211, 232, 279, 282, 289, 401, 441, 454, 457, 469, 567, 578, 640, 653, 661, 666, 987, 1009, 1013, 1041, 1057, 1175, 1201, 1208], "A": [42, 42, 48, 48, 50, 69, 117, 117, 158, 158, 175, 175, 191, 237, 304, 304, 313, 434, 454, 454, 460, 460, 585, 589, 640, 640, 652, 652, 987, 987, 1025, 1025, 1026, 1030, 1269, 1271], "L": [44, 50, 73, 91, 117, 123, 134, 151, 154, 158, 199, 206, 212, 229, 280, 282, 289, 400, 440, 452, 458, 473, 567, 578, 640, 651, 662, 668, 987, 1010, 1013, 1041, 1058, 1168, 1202, 1210]}, "dispersion_cm-1": {"(ζ, 0, 0)": {"ζ = 0": [0, 0, 0, 66, 67, 69, 116, 116, 157, 159, 177, 177, 190, 232, 303, 313, 366, 412, 454, 460, 460, 466, 575, 585, 640, 640, 652, 659, 987, 987, 1017, 1025, 1030, 1153, 1191, 1270], "ζ = 1/4*": [38, 45, 50, 68, 83, 109, 126, 137, 157, 163, 172, 191, 198, 231, 278, 308, 355, 386, 449, 457, 460, 467, 566, 583, 640, 648, 658, 664, 987, 1012, 1019, 1027, 1035, 1166, 1191, 1244], "ζ = 1/2": [34, 50, 67, 96, 118, 124, 137, 149, 154, 158, 200, 206, 211, 232, 279, 282, 289, 401, 441, 454, 457, 469, 567, 578, 640, 653, 661, 666, 987, 1009, 1013, 1041, 1057, 1175, 1201, 1208]}, "(ζ, ζ, 0)": {"ζ = 0": [0, 0, 0, 66, 67, 69, 116, 116, 157, 159, 177, 177, 190, 232, 303, 313, 366, 412, 454, 460, 460, 466, 575, 585, 640, 640, 652, 659, 987, 987, 1017, 1025, 1030, 1153, 1191, 1270], "ζ = 1/3*": [30, 65, 65, 95, 129, 129, 151, 151, 166, 179, 186, 186, 223, 223, 231, 280, 362, 362, 448, 449, 449, 466, 572, 572, 638, 652, 666, 666, 1011, 1011, 1033, 1033, 1040, 1181, 1196, 1196], "ζ = 1/2": [34, 50, 67, 96, 118, 124, 137, 149, 154, 158, 200, 206, 211, 232, 279, 282, 289, 401, 441, 454, 457, 469, 567, 578, 640, 653, 661, 666, 987, 1009, 1013, 1041, 1057, 1175, 1201, 1208]}, "(0, 0, ζ)": {"ζ = 0": [0, 0, 0, 66, 66, 89, 116, 116, 157, 157, 177, 177, 190, 237, 303, 303, 313, 432, 454, 454, 460, 460, 585, 587, 640, 640, 652, 652, 987, 987, 1025, 1025, 1026, 1030, 1266, 1270], "ζ = 1/4*": [24, 24, 30, 60, 60, 81, 116, 116, 157, 157, 176, 176, 190, 237, 303, 303, 313, 433, 454, 454, 460, 460, 585, 588, 640, 640, 652, 652, 987, 987, 1025, 1025, 1026, 1030, 1267, 1271], "ζ = 1/2": [42, 42, 48, 48, 50, 69, 117, 117, 158, 158, 175, 175, 191, 237, 304, 304, 313, 434, 454, 454, 460, 460, 585, 589, 640, 640, 652, 652, 987, 987, 1025, 1025, 1026, 1030, 1269, 1271]}}, "density_of_states": {"bin_width_cm-1": 100, "percent_of_modes": [13, 20, 11, 6, 11, 6, 11, 0, 0, 2, 12, 4, 4]}, "mean_frequency_cm-1": 484, "mean_frequency_by_element_cm-1": {"Cs": 59, "V": 294, "S": 682, "O": 511}, "debye_temperature_of_the_mean_frequency_K": 928, "widest_gap_cm-1": 315, "branch_groups": [{"branches": 18, "range_cm-1": [0, 434], "kinetic_energy_percent": {"O": 58, "Cs": 17, "V": 15, "S": 11}}, {"branches": 4, "range_cm-1": [440, 473], "kinetic_energy_percent": {"O": 95}}, {"branches": 2, "range_cm-1": [565, 589], "kinetic_energy_percent": {"O": 78, "S": 22}}, {"branches": 4, "range_cm-1": [637, 671], "kinetic_energy_percent": {"O": 72, "S": 25}}, {"branches": 6, "range_cm-1": [986, 1181], "kinetic_energy_percent": {"O": 71, "S": 29}}, {"branches": 2, "range_cm-1": [1190, 1271], "kinetic_energy_percent": {"O": 57, "S": 43}}], "zero_point_energy_meV_per_atom": 90.0, "vibrational_free_energy_meV_per_atom": {"50 K": 90, "100 K": 87, "200 K": 77, "298 K": 60, "600 K": -24, "1000 K": -186}, "vibrational_entropy_J_per_K_mol_atoms": {"50 K": 2.4, "100 K": 6.5, "200 K": 13.7, "298 K": 19.5, "600 K": 32.9, "1000 K": 44.4}, "isochoric_heat_capacity_J_per_K_mol_atoms": {"50 K": 3.9, "100 K": 7.9, "200 K": 13.0, "298 K": 16.3, "600 K": 21.4, "1000 K": 23.5}, "isochoric_specific_heat_at_298_K_J_per_g_K": 0.522, "mean_on_site_force_constant_N_per_m": {"Cs": 33, "V": 325, "S": 1203, "O": 363}, "rms_displacement_along_one_axis_at_298_K_Å": {"Cs": 0.15, "V": 0.093, "S": 0.095, "O": 0.122}, "rms_displacement_along_one_axis_at_0_K_Å": {"Cs": 0.049, "V": 0.041, "S": 0.043, "O": 0.063}, "rms_displacement_by_axis_at_298_K_Å": {"Cs": {"c": 0.175, "perpendicular to c": 0.137}, "V": {"c": 0.113, "perpendicular to c": 0.081}, "S": {"c": 0.108, "perpendicular to c": 0.088}, "O": {"c": 0.137, "perpendicular to c": 0.113}}}, "ground_state": {"method": "r²SCAN+U", "program": "dft", "energy_above_hull_meV_per_atom": 0, "magnetic_order": "ferromagnetic", "kind_of_order_is_decided_in_this_method": false}, "notes_on_the_results": {"notes": ["The optical frequencies at Γ are without the shift of the longitudinal modes, which takes none above the highest.", "The zone's boundary is listed only where a wave doubles the cell. The softest mode there has 84% of its kinetic energy on Cs and 12% on O, and moves the atoms mostly along c. Cs moves furthest.", "The forces are those of its calculated ferromagnetic order at 0 K.", "The remaining notes are on the crystal's structure and ground state.", "The magnetic order is undecided, since the lowest states are too close to rank with confidence."]}, "run_times": {"this_property": ["r²SCAN+U single point, 60 runs (spin-polarised): from 13 s (12 atoms, 192 k-points) to 59 s (24 atoms, 96 k-points) on 16 vCPUs (AMD EPYC), summing to 41 min.", "PBEsol+U single point, 5 runs (12 atoms, spin-polarised): from 6 s (75 k-points) to 19 s (243 k-points) on 4 vCPUs (AMD EPYC), summing to 47 s.", "PBEsol+U search for the lowest filling of the orbitals, 2 runs (12 atoms, 18 k-points, spin-polarised, light settings): 4 to 18 s each on 4 vCPUs (AMD EPYC).", "PBEsol+U relaxation (12 atoms, 75 k-points, spin-polarised, 6 steps): 10 s on 16 vCPUs (AMD EPYC).", "PBEsol+U single point with band energies, 2 runs (12 atoms, 243 k-points, spin-polarised): 7 s (bands at 97 k-points) and 10 s (bands at 36 k-points) on 16 vCPUs (AMD EPYC).", "PBEsol+U single point with band energies (12 atoms, 243 k-points, bands at 21 k-points, spin-polarised): 18 s on 4 vCPUs (AMD EPYC).", "PBEsol+U DFPT permittivity and Born charges with their ground state (12 atoms, 96 k-points, further k-points of its own for the field's response, spin-polarised): 29 s on 16 vCPUs (AMD EPYC).", "phonopy, phonon spectrum and thermal properties from given force constants (12 atoms): 17 s on 4 vCPUs (Intel Xeon).", "phonopy, phonon density of states from given force constants (12 atoms): 7 s on 4 vCPUs (Intel Xeon).", "phonopy, phonon dispersion from given force constants (12 atoms): 2 s on 4 vCPUs (Intel Xeon).", "Together these used 11 vCPU-hours."]}}